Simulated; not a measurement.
{"formula": "In2TaBr6", "space_group": "P-1", "property": "band gap", "method": {"name": "HSE06, without phonons or spin–orbit coupling", "program": "dft", "known_error": "In our one test on a magnet of a 4d or 5d metal HSE06's gap was about 2 eV wider than the measured one, and in 44 magnetic insulators of 3d metals it missed by 0.7 eV on average."}, "notes": ["Whether the gap is direct is judged in the zone of the magnetic cell, which is twice as large as the crystal's primitive cell and folds its bands.", "Spin–orbit coupling, which is left out, may change this gap.", "An atomic sphere holds only a third to three quarters of a 4d or 5d ion's spin.", "The remaining notes are on the crystal's structure and ground state.", "The magnetic orders were compared without spin–orbit coupling, which is strong on Ta, and can change which is lowest.", "r²SCAN+rVV10 can choose the wrong magnetic order, or give one to a crystal that really has none."], "structure": {"cell": {"a": 5.994, "b": 7.278, "c": 7.311, "alpha": 61.08, "beta": 89.55, "gamma": 89.37}, "sites": [["In", "2i", 0.1652, 0.342, 0.337], ["Ta", "1a", 0, 0, 0], ["Br", "2i", 0.2341, 0.3353, 0.8766], ["Br", "2i", 0.2379, 0.7943, 0.333], ["Br", "2i", 0.2462, 0.8755, 0.7982]], "relaxed_in": "r²SCAN+rVV10", "starting_structure": "a calculated one from the Alexandria database"}, "values": {"band_gap_eV": 1.17, "gap_type": "indirect", "least_direct_gap_eV": 1.3, "band_gap_with_spin_orbit_eV": null, "sizes_of_the_largest_moments_within_atomic_spheres_μB": {"Ta": 0.59}}, "ground_state": {"method": "r²SCAN+rVV10", "program": "dft", "energy_above_hull_meV_per_atom": 67, "band_gap_eV": 0.36, "band_gap_with_spin_orbit_eV": 0.34, "magnetic_order": "antiferromagnetic"}, "notes_on_the_results": {"notes": ["HSE06 with spin–orbit coupling isn't set up here for magnets. The change that the coupling makes in r²SCAN+rVV10 would leave a gap of 1.15 eV, but what it does to this partly filled shell there needn't hold in HSE06.", "The remaining notes are on the crystal's structure and ground state.", "The crystal's relaxation began in space group C2/m with 9 atoms in the primitive cell, and didn't keep that symmetry."]}, "run_times": {"this_property": ["HSE06 single point with band energies (18 atoms, 18 k-points, bands at 6 k-points, spin-polarised): 54 s on 32 vCPUs (Intel Xeon)."]}}